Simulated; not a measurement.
{"film": "amorphous In–Ga–Zn oxide (In:Ga:Zn = 1:3:2)", "defect": "an oxygen vacancy", "method": "Plane-wave PAW DFT in VASP 6.6.1, with the potentials In_d, Ga_d_GW, Zn, O and H, at 450 eV, in a periodic amorphous cell of about 72 metal atoms, made self-consistent at the one k-point (¼, ¼, ¼). Each run begins with a rough one in PBEsol, which in a charged cell gives a BRMIX warning, as it starts from neutral atoms. Every run is a single point at a structure that r²SCAN relaxed in our DFT code, in a cell that a learned potential had quenched. A defect's structure is a minimum from a search about one site. It needn't be the lowest there, nor its charge the stable one. The cell has one defect for about 100 O, and a uniform background cancels any charge. Its O are matched to the perfect film's by the least movement, which also names any vacant site, and a distance from the defect is from the nearest of that site and its H. The O K edge is the absorption of X-rays by one O's 1s electron, in the dipole approximation, as the mean of three polarisations. The cell is made self-consistent, without spin, with a whole 1s electron or half of one taken from that O and from the cell, in the meta-GGA r²SCAN or LAK. With that density held, the empty levels are found at four special k-points. A line's energy is its level, plus the cost in total energy of the whole hole in the same functional, plus one constant for each method, which puts crystalline ZnO's highest peak at 537.6 eV, the median of seven published spectra, which span 1.1 eV. Lines are Gaussians, 1 eV wide at half height, and there are no vibrations or excitations of a second electron. Everything is for 528 to 548 eV. The edge is where the cross-section first reaches 0.25 Mb, the mean energy is weighted by it, and a peak is a maximum that stands out by 3% of the highest. An initial-state shift is the depth of r²SCAN's 1s level with no hole, less the mean in the perfect cell. For that, the levels of the half of the atoms that lie furthest from the defect are aligned with the perfect cell's. The O is the hydroxyl's, or at a vacancy the one within 4 Å whose level the vacancy changes most, up or down. It's compared with the O at the same site of the perfect film. A film's spectrum would be the mean over all its O. The initial-state shifts aren't corrected for the charged defect's periodic images or background. In, Ga and Zn count as bonded to O within 2.65, 2.35 and 2.5 Å, and to H within 2.45, 2.2 and 2.25, and H to O within 1.3.", "film's_making": "The film is modelled by 8 cubic, periodic and stoichiometric cells of 168 atoms, with no surface and no hydrogen of their own. A learned potential cooled each from a melt, at 10 K/ps from 1,900 to 700 K, at no pressure. r²SCAN relaxed the cells to zero pressure, though a cube keeps a shear stress of about 1 GPa, and aged them: it put a vacancy (neutral, and +2) or a proton at each O, or a hydride beside each metal atom, relaxed, undid that and relaxed again, and kept any form that was over 0.04 eV lower with no O–O or metal–metal bond. A wider search can still find lower ones. A sputtered or ALD film isn't made so, and its structure may differ.", "known_errors": "At three sites in r²SCAN with a whole hole, a 3×3×3 mesh in place of the four k-points changed the cross-section by 1% on average, and moved the edge and peaks by at most 0.1 eV, though a faint peak can come or go. No larger cell was tried, and no second code has repeated a spectrum.", "lab_check": "Six measured peaks of crystalline β-Ga₂O₃, In₂O₃ and Mg(OH)₂ were compared with our nearest ones. On the scale that we had fixed beforehand, from the highest peaks of ZnO and MgO, r²SCAN's with a whole hole were 1.0 eV off on average, or 30% of the peaks' spacing, which misses our bar of 15%. That matched different peaks of MgO, so after seeing the spectra we set the scale here on ZnO alone. On it the miss is 0.5 eV (15%) with a whole hole in either functional, which is no fresh test. Half a hole does as well on the oxides, but gives no separate first peak in the hydroxide. The heights weren't checked, and we found no measured spectrum of a film like these or of a defect.", "series": "O K edges: oxygen vacancies in amorphous In–Ga–Zn oxide (In:Ga:Zn = 1:3:2)", "cell": {"name": "cell 7, site 155", "atoms_with_no_defect": "In12 Ga36 Zn24 O96", "side_Å": 12.93, "film's_density_g/cm³": 5.48}, "charge": "+2", "metals_about_the_vacant_site_in_the_perfect_film": "Ga3Zn", "atoms_within_4_Å_of_the_defect_or_described_below,_by_their_numbers_in_this_cell,_xyz_in_Å": "the vacant site: 0.00 0.00 0.00; O 141: -1.75 1.02 0.44; Ga 31: -0.76 1.67 -0.97; O 94: 1.12 1.45 -1.18; Ga 34: -1.46 -0.29 1.77; Ga 12: -0.54 -2.20 -0.58; Zn 68: 2.21 -0.14 -0.79; O 152: 1.25 -1.92 -0.75; O 79: -1.68 -1.85 0.86; O 92: 0.13 -0.36 2.70; O 163: -1.53 -1.38 -1.94; O 119: 2.60 -0.74 1.08; Ga 40: 1.87 0.54 2.30; Zn 71: 1.47 2.93 0.28; O 127: -0.44 3.33 -0.21; O 147: -1.09 1.74 -2.75; Ga 30: 2.25 -2.63 0.88; O 131: 2.82 1.87 1.18; O 99: 0.93 2.07 2.81; O 150: 0.73 -3.17 1.78", "about_this_form": ["A wider search in r²SCAN has since found a lower form at this site and charge."], "O": "atom 94", "is": "the most changed O within 4 Å", "neighbours_(and_how_many_O_each_metal_has)": "Ga at 1.91 Å (4 O), Zn at 1.96 Å (4 O), Zn at 2.11 Å (4 O), In at 2.20 Å (5 O)", "from_the_defect_Å": 2.18, "in_the_perfect_film": "Zn at 1.98 Å (4 O), Zn at 2.02 Å (5 O), Ga at 2.03 Å (5 O), In at 2.07 Å (4 O)", "moved_from_there_Å": 0.44, "initial-state_shift_in_r²SCAN_eV": 0.89, "of_which_the_change_from_the_perfect_film_eV": 0.92, "absorption_in_the_perfect_film": {"cross-section_in_Mb_at_every_0.5_eV_from_528_eV": {"r²SCAN, whole hole": "0.00 0.00 0.00 0.00 0.00 0.01 0.04 0.11 0.23 0.37 0.58 0.81 0.91 0.92 0.96 0.94 0.87 0.76 0.61 0.60 0.69 0.70 0.67 0.66 0.69 0.64 0.53 0.46 0.45 0.50 0.58 0.62 0.58 0.48 0.39 0.33 0.30 0.31 0.31 0.33 0.32", "r²SCAN, half a hole": "0.00 0.00 0.00 0.00 0.00 0.02 0.06 0.15 0.26 0.38 0.54 0.70 0.81 0.95 1.04 1.00 0.97 0.88 0.76 0.72 0.77 0.81 0.82 0.87 0.87 0.78 0.66 0.59 0.58 0.62 0.70 0.76 0.71 0.62 0.51 0.42 0.38 0.37 0.38 0.38 0.36", "LAK, whole hole": "0.00 0.00 0.00 0.00 0.00 0.01 0.05 0.13 0.26 0.44 0.66 0.81 0.81 0.85 0.94 0.91 0.82 0.69 0.56 0.59 0.67 0.69 0.65 0.63 0.65 0.61 0.52 0.45 0.44 0.48 0.56 0.61 0.57 0.47 0.38 0.32 0.30 0.30 0.31 0.32 0.32"}, "peaks_in_eV_(and_Mb)": {"r²SCAN, whole hole": "535.1 (0.97), 538.3 (0.71), 540.0 (0.69), 543.5 (0.62)", "r²SCAN, half a hole": "535.0 (1.04), 539.7 (0.89), 543.5 (0.76)", "LAK, whole hole": "535.1 (0.95), 538.4 (0.69), 543.5 (0.61)"}, "edge_eV": {"r²SCAN, whole hole": 532.09, "r²SCAN, half a hole": 531.98, "LAK, whole hole": 531.98}, "mean_energy_eV": {"r²SCAN, whole hole": 538.85, "r²SCAN, half a hole": 539.17, "LAK, whole hole": 538.8}}, "absorption_with_the_defect": {"cross-section_in_Mb_at_every_0.5_eV_from_528_eV": {"r²SCAN, whole hole": "0.00 0.00 0.00 0.00 0.00 0.00 0.01 0.04 0.17 0.54 0.85 0.96 1.02 1.08 0.97 0.81 0.70 0.74 0.79 0.75 0.69 0.61 0.49 0.46 0.44 0.43 0.48 0.51 0.50 0.51 0.53 0.54 0.56 0.54 0.50 0.40 0.31 0.28 0.26 0.27 0.31", "r²SCAN, half a hole": "0.00 0.00 0.00 0.00 0.00 0.00 0.02 0.07 0.23 0.46 0.69 0.88 1.07 1.16 1.13 0.97 0.88 0.88 0.89 0.87 0.83 0.74 0.65 0.62 0.57 0.57 0.58 0.57 0.58 0.62 0.65 0.67 0.70 0.70 0.60 0.45 0.36 0.32 0.31 0.34 0.38", "LAK, whole hole": "0.00 0.00 0.00 0.00 0.00 0.00 0.01 0.05 0.24 0.65 0.90 0.98 1.02 1.00 0.88 0.76 0.67 0.70 0.72 0.70 0.66 0.57 0.47 0.45 0.42 0.42 0.48 0.50 0.49 0.49 0.51 0.53 0.55 0.53 0.48 0.38 0.30 0.27 0.26 0.27 0.31"}, "peaks_in_eV_(and_Mb)": {"r²SCAN, whole hole": "534.4 (1.08), 537.0 (0.79), 543.9 (0.56)", "r²SCAN, half a hole": "534.6 (1.17), 544.3 (0.71)", "LAK, whole hole": "534.2 (1.03), 536.9 (0.72), 544.0 (0.55)"}, "edge_eV": {"r²SCAN, whole hole": 532.14, "r²SCAN, half a hole": 532.05, "LAK, whole hole": 532.01}, "mean_energy_eV": {"r²SCAN, whole hole": 538.63, "r²SCAN, half a hole": 538.91, "LAK, whole hole": 538.57}}, "change_from_the_perfect_film_eV": {"edge": {"r²SCAN, whole hole": 0.04, "r²SCAN, half a hole": 0.08, "LAK, whole hole": 0.03}, "mean energy": {"r²SCAN, whole hole": -0.21, "r²SCAN, half a hole": -0.26, "LAK, whole hole": -0.24}}, "run_times": ["r²SCAN ground state, with core levels and field gradients, in VASP, 2 runs (167 to 168 atoms): 778 to 836 s each on 16 vCPUs (AMD EPYC, Intel Xeon).", "r²SCAN single point with a core hole, and its absorption at that density, in VASP, 2 runs (167 to 168 atoms): 2,413 to 3,560 s each on 16 vCPUs (AMD EPYC).", "r²SCAN single point with half a core hole, and its absorption at that density, in VASP, 2 runs (167 to 168 atoms): 2,717 to 3,512 s each on 16 vCPUs (AMD EPYC).", "LAK single point with a core hole, and its absorption at that density, in VASP, 2 runs (167 to 168 atoms): 2,200 to 2,987 s each on 16 vCPUs (Intel Xeon).", "LAK ground state, with core levels and field gradients, in VASP, 2 runs (167 to 168 atoms): 734 to 792 s each on 16 vCPUs (AMD EPYC)."]}